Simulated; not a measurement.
{"title": "On Co(0001) with an adatom, one Co atom takes 3 CO", "sort": "ligands on a metal's adatom", "process": "A model of a step in thermal atomic layer etching. Materials and reagents are varied systematically, so this pair needn't be a known or workable etch.", "surface": "Co(0001) with an adatom. The reacting atom is the added Co. It starts with 3 Co as neighbours.", "notation": "Each energy is that of its equation's right side less the left, so it's negative where energy is released. What isn't in square brackets is a gas.", "series": [{"series": "On metals with an adatom, a metal atom takes 3 CO", "what_changes": "the surface", "here": "Co(0001) with an adatom"}, {"series": "On Co(0001) with an adatom, one Co atom takes one CO after another", "what_changes": "their number", "here": 3}], "method": {"slab": "The slab was cut from the crystal at r²SCAN+rVV10's lattice, with 3 atomic layers, of which the lowest is held at the bulk's places. One further atom sits where the crystal would go on. For this record DFT relaxed all but the 25 held atoms of the slab's 76 (Co₇₆), in a periodic cell of 12.32 by 12.32 Å at 60° (1.31 nm²) that is 25 Å high.", "dft": "Plane-wave PAW DFT in our DFT code, with a cutoff of 570 eV (around which the plane waves fade out), a 3×3 mesh of k-points centred on Γ, Gaussian smearing of 0.1 eV and a dipole correction. Each gas is one molecule in a box, at the same cutoff. Structures were converged on r²SCAN+rVV10's own forces, to 0.03 eV/Å unless a doubt says otherwise, by our optimiser, in which a learned potential only chooses the next point. Each energy is then a single point with a search for lower electronic states, magnetic ones included. That search keeps the metal's magnetic order.", "search": "Each changed surface was searched with the potential PET-MAD-S 1.6, learned from r²SCAN without spin, with D3(BJ) added, in 144 relaxations from random starts, short hot dynamics and ligands placed anew. The lowest forms were then annealed and ranked again by a second learned potential, for further starts. Only forms in which every ligand is whole and bonded to the reacting atom, and no other metal atom has moved by over 1.6 Å, were counted. Each ligand also had to be no more than 0.3 Å further from the adatom than from the terrace. Molecules' shapes and spins were searched with the learned potential OrbMol-v2. DFT relaxed the lowest one or few of each, and its own lowest is given. A lower form may exist.", "crystal": "The bulk crystal is Co in the space group P6_3/mmc, relaxed in r²SCAN+rVV10, with a 22×22×12 mesh of k-points."}, "known_errors": ["This sort of step hasn't been checked against measurements on surfaces.", "A search with twice the effort and another seed led DFT to a form of one of the changed surfaces over 0.1 eV lower in 11 of 46 repeated cases (by up to 1.33 eV). Those repeats were made without any deeper search. On halides, slabs with 1.5 to 2.1 times the atoms changed 12 cases' energies by 0.076 eV on average (2.1% of their mean size), and by at most 0.22. VASP, on the same structures and where it found the same total moments, changed 26 cases' energies by 0.035 eV on average (1.3% of their mean size), and by at most 0.18. A finer k-mesh changed 24 cases' energies by 0.007 eV on average (0.2% of their mean size), and by at most 0.08.", "Molecules and crystals passed our check of the changes between like cases, against measured or tabulated enthalpies, which include the vibrations that these energies lack. r²SCAN+rVV10's mean errors, with their shares of the enthalpies' mean size, were 0.17 eV (5%) for 19 sublimations of halides, 0.10 eV (9%) for 13 gaseous dimers and adducts, 0.31 eV (33%) for 9 gas reactions that each exchange two to four F for Cl (half of it from InF₃ alone) and 0.33 eV (35%) for 4 reactions that form gaseous acetylacetonates. In the first two groups its values mostly lie above the enthalpies. On r²SCAN+rVV10's structures the four shares were 4, 8, 50 and 52% in HSE06-D3(BJ); 11, 10, 39 and 46% in rev-vdW-DF2; 43, 42, 41 and 53% in RPBE; 4, 5, 35 and 24% in ωB97M-V.", "No carbonyl was checked against measurements, and these methods may all bind CO far too strongly. The hybrids bind two CO to gaseous CoCl₂, NiCl₂ and CuCl 24 to 59% more weakly than r²SCAN+rVV10 does.", "Energies are electronic ones, extrapolated to no smearing, with no zero-point, thermal or entropy terms and no spin–orbit coupling. They hold for this slab and coverage, and the slab's size wasn't varied for this case.", "These are differences between minima. No barrier was calculated, nor any decomposition of the ligands, and each gas is the one written molecule, though some would condense or form larger ones."], "values": [{"quantity": "energy to take up the last ligand", "definition": "[the surface with 2 CO on its Co atom] + CO → [the surface with 3 CO on its Co atom]", "eV": {"r²SCAN+rVV10": -1.18, "rev-vdW-DF2": -1.48, "RPBE": -0.77}}, {"quantity": "energy for the atom to leave with its ligands", "definition": "[the surface with 3 CO on its Co atom] → [the surface without its Co atom] + Co(CO)₃", "eV": {"r²SCAN+rVV10": 3.78, "rev-vdW-DF2": 3.51, "RPBE": 1.64}, "agreement": "The 2 methods with dispersion agree on the sign, and span 0.27 eV, or 7% of r²SCAN+rVV10's value. RPBE, without dispersion, has the same sign as r²SCAN+rVV10."}, {"quantity": "energy of the whole removal from this site", "definition": "[the starting surface] + 3 CO → [the surface without its Co atom] + Co(CO)₃", "eV": {"r²SCAN+rVV10": -1.42, "rev-vdW-DF2": -1.72, "RPBE": -1.58}, "agreement": "The 2 methods with dispersion agree on the sign, and span 0.30 eV, or 21% of r²SCAN+rVV10's value. RPBE, without dispersion, has the same sign as r²SCAN+rVV10."}, {"quantity": "energy of the whole removal from the bulk crystal", "definition": "[one Co atom's share of the bulk crystal] + 3 CO → Co(CO)₃", "eV": {"r²SCAN+rVV10": -0.56, "rev-vdW-DF2": -0.65, "RPBE": -0.74}, "agreement": "The 2 methods with dispersion agree on the sign, and span 0.09 eV, or 16% of r²SCAN+rVV10's value. RPBE, without dispersion, has the same sign as r²SCAN+rVV10."}], "notes": ["With 2 CO, a CO is bound side-on, by its O too.", "In the search for the surface with 3 CO on its Co atom, DFT met a form 0.86 eV lower in which a ligand lay over 0.3 Å nearer to a terrace atom than to the reacting one. That form was passed over, so the state may be metastable.", "With 3 CO, a CO is bound side-on, by its O too."], "states": {"about": "All of these are r²SCAN+rVV10's, unless a key names another method. An atom's number is its place in the cell, and a bonded neighbour is any atom within about 1.3 times the sum of the covalent radii. Atoms' moments are Hirshfeld's. Where a molecule has no bound empty level, its LUMO is a state of its box. A d band's centre is taken from 10 eV below the Fermi level to 5 eV above. The dipole is the whole cell's, and is positive where its positive end is on top. Numbers differ from state to state. Positions are those of the reacting atom, its ligands and their bonded neighbours, or of the atoms around a vacancy, with the vacuum along +z.", "each": [{"state": "the starting surface", "formula": "Co₇₆", "bonded_neighbours_Å": {"Co76": "Co69 2.24, Co68 2.25, Co64 2.25"}, "bonds_that_tie_it_to_the_surface_Å": {"Co76": [2.24, 2.25, 2.25]}, "bader_charges_e": {"Co76": 0.11}, "moments_muB": {"cell": 134.24, "Co76": 2.3}, "work_function_eV": 4.73, "d_band_centres_from_the_fermi_level_eV": {"Co76": -2.08}, "cell's_moment_by_method_muB": {"r²SCAN+rVV10": 134.2, "rev-vdW-DF2": 128.9, "RPBE": 128.9}, "dipole_e_Å": 0.25, "positions_Å": "Co64 9.86 4.18 9.93; Co68 8.59 6.41 9.95; Co69 11.16 6.42 9.93; Co76 9.89 5.67 11.62"}, {"state": "the surface with 2 CO on its Co atom", "formula": "Co₇₆C₂O₂", "other_starts_relaxed_by_dft_lie_higher_by_eV": [0.01, 0.37], "bonded_neighbours_Å": {"Co76": "O80 1.98, O78 1.98, C77 2.08, C79 2.09, Co64 2.32, Co69 2.34, Co65 2.72, Co68 2.73"}, "bonds_that_tie_it_to_the_surface_Å": {"Co76": [2.32, 2.34, 2.72, 2.73]}, "ligands'_bonds_to_metal_atoms_Å": ["CO: C77–Co63 1.87, C77–Co64 2.05, C77–Co68 2.02, C77–Co76 2.08, O78–Co76 1.98", "CO: C79–Co65 1.98, C79–Co69 2.08, C79–Co70 1.87, C79–Co76 2.09, O80–Co76 1.98"], "rise_from_its_starting_place_Å": 0.21, "bader_charges_e": {"Co76": 0.73, "C77": 0.32, "C79": 0.33, "sum over the ligands": -1.63}, "moments_muB": {"cell": 132.92, "Co76": 1.87, "C77": -0.12, "C79": -0.12}, "work_function_eV": 5.16, "d_band_centres_from_the_fermi_level_eV": {"Co76": -1.78}, "dipole_e_Å": -0.06}, {"state": "the surface with 3 CO on its Co atom", "formula": "Co₇₆C₃O₃", "other_starts_relaxed_by_dft_lie_higher_by_eV": [0.04], "bonded_neighbours_Å": {"Co76": "C81 1.86, C79 1.96, C77 1.96, O80 2.05, O78 2.05, Co65 2.38, Co69 2.41, Co64 2.41"}, "bonds_that_tie_it_to_the_surface_Å": {"Co76": [2.38, 2.41, 2.41]}, "ligands'_bonds_to_metal_atoms_Å": ["CO: C77–Co69 1.98, C77–Co70 1.86, C77–Co76 1.96, O78–Co76 2.05", "CO: C79–Co60 1.86, C79–Co64 1.99, C79–Co76 1.96, O80–Co76 2.05", "CO: C81–Co64 2.01, C81–Co68 1.99, C81–Co69 2.01, C81–Co76 1.86"], "rise_from_its_starting_place_Å": 0.33, "bader_charges_e": {"Co76": 0.7, "C77": 0.45, "C79": 0.45, "C81": 0.43, "sum over the ligands": -2.06}, "moments_muB": {"cell": 130.67, "Co76": 1.03, "C77": -0.09, "C79": -0.09, "C81": -0.1}, "work_function_eV": 5.4, "d_band_centres_from_the_fermi_level_eV": {"Co76": -1.47}, "cell's_moment_by_method_muB": {"r²SCAN+rVV10": 130.7, "rev-vdW-DF2": 124.5, "RPBE": 125.2}, "dipole_e_Å": -0.24, "positions_Å": "Co60 11.09 2.08 9.97; Co64 9.80 4.24 10.12; Co65 12.36 4.24 9.99; Co68 8.55 6.44 9.88; Co69 11.08 6.46 10.12; Co70 13.59 6.42 9.97; Co76 11.21 4.91 11.96; C77 12.52 6.29 11.48; O78 12.61 6.21 12.70; C79 10.69 3.09 11.48; O80 10.81 3.05 12.70; C81 9.67 5.79 11.39; O82 8.88 6.25 12.20"}, {"state": "CO", "formula": "CO", "bader_charges_e": {"C1": 1.21}}, {"state": "the surface without its Co atom", "formula": "Co₇₅", "moments_muB": {"cell": 129.37}, "work_function_eV": 5.03, "dipole_e_Å": -0.01}, {"state": "Co(CO)₃", "formula": "CoC₃O₃", "bonded_neighbours_Å": {"Co1": "C2 1.78, C4 1.78, C6 1.78"}, "bader_charges_e": {"Co1": 0.67, "C2": 0.93, "C4": 0.93, "C6": 0.99}, "moments_muB": {"molecule": 1.0, "Co1": 0.94}, "homo_lumo_gap_eV": {"r²SCAN+rVV10": 1.5}, "positions_Å": "Co1 6.91 8.56 8.80; C2 6.41 7.41 7.54; O3 6.19 6.77 6.61; C4 6.59 10.30 8.98; O5 6.48 11.43 8.94; C6 8.67 8.53 8.62; O7 9.81 8.54 8.46"}]}, "run_times": ["r²SCAN+rVV10 relaxation in our DFT code, with the learned potential PET-OMat choosing the steps, 2 runs (75 to 76 atoms): 1,879 to 3,106 s each on 32 vCPUs (AMD EPYC, Intel Xeon).", "r²SCAN+rVV10 single point in our DFT code, with a search for lower electronic states, 9 runs (75 to 82 atoms): 481 to 1,612 s each on 32 vCPUs (AMD EPYC, Intel Xeon).", "rev-vdW-DF2 single point in our DFT code, with a search for lower electronic states, 4 runs (75 to 82 atoms): 167 to 239 s each on 32 vCPUs (AMD EPYC, Intel Xeon).", "RPBE single point in our DFT code, with a search for lower electronic states, 4 runs (75 to 82 atoms): 164 to 315 s each on 32 vCPUs (AMD EPYC, Intel Xeon).", "search for low forms with the learned potential PET-MAD and D3(BJ), 4 runs (75 to 82 atoms): 746 to 1,984 s each on 16 vCPUs (AMD EPYC, Intel Xeon).", "r²SCAN+rVV10 relaxation in our DFT code, with the learned potential PET-MAD choosing the steps, 7 runs (80 to 82 atoms): 1,212 to 3,873 s each on 32 vCPUs (AMD EPYC, Intel Xeon).", "anneals by molecular dynamics, and relaxations with a learned potential, and not DFT, 3 runs (75 to 82 atoms): 81 to 116 s each on one shared H100.", "search for a molecule's low forms with the learned potential OrbMol-v2, 2 runs (3 to 7 atoms): 7 to 33 s each on 8 vCPUs (AMD EPYC).", "r²SCAN+rVV10 relaxation of a molecule in our DFT code, with the learned potential OrbMol-v2 choosing the steps, 2 runs (2 to 7 atoms): 11 to 223 s each on 16 vCPUs (AMD EPYC).", "r²SCAN+rVV10 single point of a molecule in our DFT code, with a search for lower electronic states (2 atoms): 36 s on 8 vCPUs (AMD EPYC).", "rev-vdW-DF2 single point of a molecule in our DFT code, with a search for lower electronic states (2 atoms): 18 s on 8 vCPUs (AMD EPYC).", "RPBE single point of a molecule in our DFT code, with a search for lower electronic states (2 atoms): 11 s on 8 vCPUs (AMD EPYC).", "r²SCAN+rVV10 single point of a molecule in our DFT code, with a search for lower electronic states (7 atoms): 86 s on 16 vCPUs (AMD EPYC).", "rev-vdW-DF2 single point of a molecule in our DFT code, with a search for lower electronic states (7 atoms): 40 s on 16 vCPUs (AMD EPYC).", "RPBE single point of a molecule in our DFT code, with a search for lower electronic states (7 atoms): 27 s on 16 vCPUs (AMD EPYC).", "r²SCAN+rVV10 single point of the bulk crystal in our DFT code, with a search for lower electronic states (2 atoms): 6 s on 16 vCPUs (AMD EPYC).", "rev-vdW-DF2 single point of the bulk crystal in our DFT code, with a search for lower electronic states (2 atoms): 6 s on 16 vCPUs (AMD EPYC).", "RPBE single point of the bulk crystal in our DFT code, with a search for lower electronic states (2 atoms): 4 s on 16 vCPUs (AMD EPYC)."]}